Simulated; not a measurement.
{"formula": "Ag2AlBO4", "space_group": "I-4", "property": "electronic permittivity and Born charges", "method": {"name": "HSE06 perturbation theory, with the ions held, on the structure from r²SCAN", "program": "dft", "known_error": "In our tests of HSE06 on 19 crystals without moments, the electronic permittivity was typically 2% from the measured one, and at worst 35% too low."}, "notes": ["The indices and the reflectance, at normal incidence, hold well below the gap and above the vibrations, and the polarisability is by Clausius and Mossotti's relation. A single permittivity is a mean over directions, and the single index and the reflectance follow from the mean electronic permittivity. The principal indices are listed lowest first, and the birefringence is their spread.", "Tensors have x along a and y in the plane of a and b, and a Born tensor is that of the atom at its site's listed position, with a row for each direction of the field. An element's sites are numbered in the structure's order.", "The structure's stability wasn't tested in HSE06.", "The remaining notes are on the crystal's structure and ground state.", "r²SCAN puts Cu's and Ag's filled d levels too high, so such a compound's gap is typically 0.8 to 1.5 eV too narrow, and can close."], "caution": "Some of these results are doubtful; see the notes after them.", "structure": {"cell": {"a": 4.837, "c": 7.427}, "sites": [["Ag", "2a", 0, 0, 0], ["Ag", "2c", 0, 0.5, 0.25], ["Al", "2b", 0, 0, 0.5], ["B", "2d", 0, 0.5, 0.75], ["O", "8g", 0.1141, 0.2762, 0.6354]], "relaxed_in": "r²SCAN", "starting_structure": "a calculated one from the Alexandria database"}, "values": {"electronic_permittivity": 3.85, "refractive_index": 1.96, "principal_refractive_indices": [1.953, 1.967, 1.967], "birefringence": 0.015, "reflectance_below_the_gap": 0.106, "electronic_polarisability_Å3_per_formula_unit": 10.1, "electronic_permittivity_tensor": [[3.87, 0, 0], [0, 3.87, 0], [0, 0, 3.81]], "born_charges_e": [{"site": "Ag1", "mean": 1.32, "tensor": [[1.37, 0, 0], [0, 1.37, 0], [0, 0, 1.22]]}, {"site": "Ag2", "mean": 1.39, "tensor": [[1.48, 0.02, 0], [-0.02, 1.48, 0], [0, 0, 1.2]]}, {"site": "Al", "mean": 2.83, "tensor": [[2.84, 0.08, 0], [-0.08, 2.84, 0], [0, 0, 2.8]]}, {"site": "B", "mean": 2.65, "tensor": [[2.68, -0.28, 0], [0.28, 2.68, 0], [0, 0, 2.59]]}, {"site": "O", "mean": -2.05, "tensor": [[-1.87, 0.2, 0.17], [0.11, -2.32, -0.45], [0.11, -0.43, -1.95]]}]}, "ground_state": {"method": "r²SCAN", "program": "dft", "energy_above_hull_meV_per_atom": 71, "magnetic_order": "none"}, "notes_on_the_results": {"notes": ["Where the gap without exact exchange is narrow or closed, as it is here, HSE06's electronic permittivity can be far off."]}, "run_times": {"this_property": ["HSE06 single point (8 atoms, 4×4×4 k-mesh): 12 s on 16 vCPUs (AMD EPYC).", "HSE06 DFPT permittivity and Born charges with their ground state (8 atoms, 4×4×4 k-mesh, 4×4×4 k-mesh for the field's response in a reduced basis, 288-point k-mesh for the sum of the electric susceptibility, 3×3×3 k-mesh for the exact exchange in that response): 5.7 min on 16 vCPUs (AMD EPYC).", "Together these used 94 vCPU-minutes."]}}